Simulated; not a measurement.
{"material": "amorphous As₃₉Ge₃₀Te₃₁", "family": "selector and phase-change alloys", "design": {"base": "Ge", "second": "As", "second_percent": 39, "third": "Te", "third_percent": 31, "fourth": null, "fourth_percent": 0}, "nominal_atomic_percent": {"As": 39.0, "Ge": 30.0, "Te": 31.0}, "method": "A learned potential (a NEP) cooled 6 melts of about 100 atoms (starting temperature 1200 K) at 0.7 K/ps, under 0.3 GPa, and another, PET-MAD, annealed them. r²SCAN+rVV10 then relaxed each glass's atoms and volume at 0 K. The melts were cooled under a load, which was chosen to bring six trial glasses near their measured densities. So fast a quench leaves more disorder than a real glass has, and the composition may really crystallise or unmix. The cells were relaxed in r²SCAN+rVV10 at one k-point, without spin, first by VASP and then more tightly by our DFT code, which moved a cell's atoms by up to 0.62 Å. The density, the neighbours, the spectrum and HSE06's levels are our DFT code's, of the cells as it left them. The moduli, the formation energy and any dielectric constant are VASP's, of the cells as VASP had left them. A cell counts as relaxed if no force is over 0.15 eV/Å. A learned potential proposes how the ions follow a strain or a field, and directions in which it slides are pinned. That can leave one cell's modulus a fifth too high. The moduli are Voigt's averages, an upper bound. Neighbours are counted within 0.4 Å of the sum of their covalent radii but not across four-membered rings, and their means are over the atoms. The mean bond length averages each kind of bond's median. The formation energy is from the elements' crystals and molecules, whose runs had their own cutoff and k-meshes, with no correction. The electrons' responses are plain r²SCAN's. The spectrum is our DFT code's, of independent electrons on a 2×2×2 mesh, with the empty bands raised by HSE06's shift. Tauc's line is fitted where α is 100,000 to 400,000 per cm. The index is at 1550 nm, from that spectrum alone. The index leaves out the defects' absorption, below the Tauc gap or under 0.25 eV in r²SCAN. A nearly gapless cell's index can be a fifth from the others'. In plain r²SCAN the mean gap of the cells is 0.46 eV at Γ, but 0.20 eV on the spectrum's mesh, so a gap at Γ can overstate a cell's band gap.", "check_against_measurements": {"summary": "Against measurements on chalcogenide films and glasses, this method's mean error, and its root-mean-square error in a change, were: density 3% low and 4% (32 cases, and 1 with no value); Young's modulus 14% low and 20% (32 cases); index 7% high and 11% (18 cases); dielectric constant κ 4% high and 24% (8 cases, and 2 with no value); Tauc gap 22% low and 29% (27 cases). Over amorphous materials of all sorts, they were 1% high and 2% for 50 bond lengths, and 1% high and 13% for 53 coordination numbers. Between like materials the Tauc gap did no better than predicting no change. There were too few cases to judge dielectric constant κ. No formation energy or thermal conductivity was compared. The check didn't have our DFT code's relaxation, spectra and levels, so the errors with those are untested.", "properties": {"density": {"bar": "met", "least_change_taken_as_resolved": "10%"}, "Young's modulus": {"bar": "missed, with an error in a change of 20%, against a bar of 13% and 44% for predicting no change", "least_change_taken_as_resolved": "22%"}, "refractive index": {"bar": "missed, with an error in a change of 11%, against a bar of 3.5% and 22% for predicting no change", "least_change_taken_as_resolved": "13%"}, "mean bond length": {"bar": "missed, with an error in a change of 2.7% among films, against a bar of 2% and 22% for predicting no change", "least_change_taken_as_resolved": "4%"}, "mean coordination number": {"bar": "missed, with an error in a change of 13% (15% among films), against a bar of 10% and 69% for predicting no change", "least_change_taken_as_resolved": "17%"}}, "failed": {"Tauc gap, between like materials": "an error in a change of 29%, against a bar of 9% and 24% for predicting no change"}}, "density_g_per_cm3": {"mean": 5.211, "standard_error": 0.014, "cells": 6}, "youngs_modulus_gpa": null, "refractive_index": {"mean": 4.402, "standard_error": 0.061, "cells": 6}, "tauc_gap_ev": {"mean": 0.46, "standard_error": 0.06, "cells": 6}, "mean_coordination": {"mean": 3.013, "standard_error": 0.006, "cells": 6}, "mean_bond_length_angstrom": {"mean": 2.559, "standard_error": 0.005, "cells": 6}, "formation_energy_ev_per_atom": {"mean": 0.084, "standard_error": 0.003, "cells": 6}, "reuss_lower_bound_on_youngs_modulus_gpa": null, "neighbours": {"As": {"As": {"number": 1.453, "median_distance_angstrom": 2.483}, "Ge": {"number": 1.256, "median_distance_angstrom": 2.486}, "Te": {"number": 0.363, "median_distance_angstrom": 2.634}}, "Ge": {"As": {"number": 1.633, "median_distance_angstrom": 2.486}, "Ge": {"number": 0.433, "median_distance_angstrom": 2.525}, "Te": {"number": 1.739, "median_distance_angstrom": 2.65}}, "Te": {"As": {"number": 0.457, "median_distance_angstrom": 2.634}, "Ge": {"number": 1.683, "median_distance_angstrom": 2.65}, "Te": {"number": 0.032, "median_distance_angstrom": 2.787}}}, "spectrum": {"note": "Near and below the gap it includes the defect states that so fast a quench leaves. There one cell's transition can dominate, and so coarse a mesh can exaggerate it. Points that those lowest transitions dominate are left out.", "photon_energy_ev": [1.0, 1.5, 2.0, 2.5, 3.0, 3.5], "epsilon_2": [7.216, 10.044, 11.941, 13.606, 14.629, 15.061]}, "each_cells_hse06_gap_between_levels_at_gamma_ev": [0.876, 0.615, 0.58, 0.687, 0.513, 0.695], "hse06_shift_of_the_spectrum_ev": 0.276, "each_cells_refractive_index": [4.207, 4.471, 4.407, 4.637, 4.397, 4.318], "notes_on_the_results": {"why_null": "Values of youngs_modulus_gpa and reuss_lower_bound_on_youngs_modulus_gpa that aren't known to be sound are left out.", "remarks": ["Cell 2 gave no response to a field. As VASP had left it, its ε∞ was very uneven or far too large, as a level in the gap can make it, and is left out.", "Cell 3 gave no response to a field. The electrons didn't reach self-consistency.", "Cell 4 gave no response to a field. As VASP had left it, its ε∞ was very uneven or far too large, as a level in the gap can make it, and is left out.", "HSE06's highest filled and lowest empty levels at Γ may be a defect's.", "HSE06's shift is how much further apart it puts the six levels on each side of the gap, on average, than r²SCAN does.", "Tauc's line is fitted to the cells' mean r²SCAN spectrum of independent electrons, raised by HSE06's shift, where α is 100,000 to 400,000 cm⁻¹.", "The cells that have a spectrum have a mean density of 5.211 g/cm³.", "These cells' mean spectrum absorbs at the index's wavelength (α is about 60,000 cm⁻¹), so that figure is the real part."]}, "run_times": ["melt and quench on a learned NEP in LAMMPS, and an anneal on PET-MAD-S 1.6, 6 runs (97 to 103 atoms): 787 to 940 s each on 4 vCPUs (Intel Xeon).", "r²SCAN+rVV10 relaxation in our DFT code, 6 runs (97 to 103 atoms): 71 to 211 s each on 8 vCPUs (AMD EPYC, Intel Xeon).", "r²SCAN optical spectrum and HSE06 levels in our DFT code, 6 runs (97 to 103 atoms): 97 to 148 s each on 16 vCPUs (AMD EPYC, Intel Xeon)."]}